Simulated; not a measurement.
{"formula": "CaSn(PO4)2", "space_group": "C2/m", "property": "refractive index and optical absorption", "method": {"name": "r²SCAN by independent particles, moved to HSE06's gap, without excitons, local fields, phonons or spin–orbit coupling", "program": "dft", "known_error": "In our tests on 54 crystals with direct gaps over 1.2 eV, it missed the refractive index measured below the gap by 3% on average, while Abbe numbers were about a quarter too high, and absorption near the edge was often only half the measured."}, "notes": ["The remaining notes are on the crystal's structure and ground state.", "The gap in r²SCAN is typically 20 to 30% too narrow, by our tests."], "structure": {"cell": {"a": 7.995, "b": 5.278, "c": 7.177, "beta": 91.45}, "sites": [["Ca", "2a", 0, 0, 0], ["Sn", "2c", 0, 0, 0.5], ["P", "4i", 0.3613, 0, 0.7274], ["O", "4i", 0.247, 0, 0.5527], ["O", "4i", 0.2791, 0, 0.9124], ["O", "8j", 0.0257, 0.2588, 0.2861]], "relaxed_in": "r²SCAN", "starting_structure": "a calculated one, made by putting other elements into a structure from the Materials Project or the Crystallography Open Database and relaxing it with the learned potential PET-OMat"}, "values": {"refractive_index_at_long_wavelengths": 1.66, "electronic_permittivity": 2.76, "refractive_index_at_589_nm": 1.67, "refractive_index_at_589_nm_by_polarisation": {"along b": 1.65, "at 22° from a": 1.67, "at 21° from c": 1.7}, "birefringence_at_long_wavelengths": 0.048, "birefringence_at_589_nm": 0.05, "abbe_number": 66, "onset_of_direct_absorption_at_1_per_μm_eV": 6.17, "onset_above_band_gap_eV": 0.67, "onset_of_direct_absorption_at_10_per_μm_eV": 6.87, "direct_absorption_at_589_nm_per_μm": 0, "efficiency_of_an_ideal_solar_cell_0.5_μm_thick_by_direct_absorption_percent": 0.0}, "ground_state": {"method": "r²SCAN", "program": "dft", "energy_above_hull_meV_per_atom": 2, "magnetic_order": "none"}, "notes_on_the_results": {"notes": ["Every transition is moved up by 1.16 eV, which makes the least direct gap 5.68 eV, as in HSE06. The band gap in HSE06 is 5.50 eV, and without phonons nothing is absorbed between the two.", "The transition across r²SCAN's least direct gap, at Γ, is weak: its Kane energy 2|p|²/m is 0.15 eV, as a mean over polarisations. The first transition at that point whose mean Kane energy is 1 eV or more lies 1.62 eV higher.", "Direct absorption that is under 1 per μm, but can still matter in a thick piece, begins at the least direct gap of 5.68 eV.", "Some polarisation reaches 1 per μm at 5.97 eV, and at 6.61 eV all of them do, a spread of 0.65 eV. The first polarisation lies along b and the last at 32° from c, 90° apart.", "Up to 13 eV, the mean ε₂, smoothed, has peaks of 1.1 at 7.3 eV, 1.2 at 8.1 eV, 2.0 at 9.6 eV and 3.7 at 11.3 eV.", "The onsets share the error of HSE06's gap. In our tests on crystals other than halides to which it gave 4 to 6 eV, HSE06 missed 14 measured band gaps by 0.4 eV on average, nearly always too narrow, and 28 edges of absorption by as much, either way."]}, "run_times": {"this_property": ["HSE06 single point with band energies (12 atoms, 48 k-points, bands at 4 k-points): 17 s on 16 vCPUs (AMD EPYC).", "r²SCAN single point with independent-particle optics, 2 runs (12 atoms, 120 k-points): 13 s (1 k-point for the optics, 28 empty bands) and 1.8 min (40 empty bands) on 4 vCPUs (AMD EPYC).", "Together these used 13 vCPU-minutes."]}}